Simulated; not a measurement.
{"formula": "RbLiAc2S4", "space_group": "Cmcm", "property": "spin–orbit splittings at the band edges", "method": {"name": "r²SCAN with spin–orbit coupling", "program": "dft", "known_error": "In our tests on 11 semiconductors with no atom heavier than tellurium, r²SCAN's split-off energies were typically 5% under the measured ones (in Carrier and Wei, arXiv:cond-mat/0403409), while its gaps are usually too narrow, and its spin splittings have had only one test against measurement (Sakano et al., arXiv:1205.3005)."}, "notes": ["The bands, and so the gap, were made self-consistent with spin–orbit coupling, with no atom moved.", "The crystal has an inversion, which with time reversal keeps every level twofold, so no band's spins are split.", "Coordinates of k are in the reciprocal axes of the conventional cell.", "The remaining notes are on the crystal's structure and ground state.", "The gap in r²SCAN+rVV10 is typically 20 to 30% too narrow, by our tests."], "structure": {"cell": {"a": 4.367, "b": 14.518, "c": 14.778}, "sites": [["Rb", "4c", 0, 0.1058, 0.25], ["Li", "4c", 0, 0.8329, 0.25], ["Ac", "8f", 0, 0.3665, 0.06], ["S", "4a", 0, 0, 0], ["S", "4c", 0, 0.4214, 0.25], ["S", "8f", 0, 0.2603, 0.6127]], "relaxed_in": "r²SCAN+rVV10", "starting_structure": "a calculated one from the Alexandria database"}, "values": {"r²SCAN_gap_without_the_coupling_eV": 2.56, "r²SCAN_gap_with_the_coupling_eV": 2.57, "valence_top_at": "near k = (0, 1, 0.35)", "conduction_bottom_at": "zone-boundary point k = (0, 1, 0)", "valence_spin_splitting_meV": 0, "valence_spin_splitting_coefficient_α_eV_Å": 0, "conduction_spin_splitting_meV": 0, "conduction_spin_splitting_coefficient_α_eV_Å": 0}, "ground_state": {"method": "r²SCAN+rVV10", "program": "dft", "energy_above_hull_meV_per_atom": 26, "magnetic_order": "none"}, "notes_on_the_results": {"notes": ["Without the coupling, neither edge is a threefold level that lies clear of the other bands, so no split-off energy is given."]}, "run_times": {"this_property": ["r²SCAN single point, 2 runs (16 atoms): 29 s (24 k-points) and 49 s (80 k-points) on 4 vCPUs (Intel Xeon).", "r²SCAN single point with band energies (16 atoms, 24 k-points, bands at 60 k-points): 24 s on 16 vCPUs (Intel Xeon).", "r²SCAN single point with band energies (16 atoms, 24 k-points, bands at 15 k-points): 38 s on 4 vCPUs (Intel Xeon).", "r²SCAN+SOC single point with band energies (16 atoms, 24 k-points, with a search for the band edges over many further k-points): 12 min on 16 vCPUs (Intel Xeon).", "Together these used 3.3 vCPU-hours."]}}